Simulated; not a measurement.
{"material": "amorphous SiO₂/largely crystalline HfO₂ with an oxide layer of Th, at 10.9×10¹⁴ cations/cm²", "family": "thinner and thicker dipole layers between amorphous silica and largely crystalline hafnia", "design": {"dopant": "Th", "codopant": null, "share": 50, "cations": 12}, "added_cations_1e14_per_cm2": {"Th": 10.88}, "method": "Learned potentials made this structure. NEP89 quenched the two films, and PET-MAD relaxed them, and then, with every mass set to 25 u, melted the middle of the stack at 5000 K, held it at 3200 K for 4.5 ps, cooled it to 1400 K in 9 ps and then to 100 K, and relaxed it. r²SCAN at 500 eV (PAW, Γ point, dipole correction) then relaxed it for up to 12 steps, towards 0.12 eV/Å. Atoms tagged 0 stayed where the potentials put them, and those tagged 2 moved as one body. The undoped stacks' and crystalline oxides' values were calculated beforehand in the DFT code, with the same PAW files. A threshold shift is the vacuum step of a blank, which is the same stack with a layer of HfO₂, less this stack's. The blank's layer has as many cations as this one. What HSE06 adds to the blank is taken from a blank with eight. No cell was tested for whether bonds still join the silica to the hafnia.", "check_against_measurements": "At this dose the method failed its check. With La, Al and Y, mean shifts from the blank were 0.37 V off, where predicting no shift gives 0.29, though the three came out in the measured order. From the stack with no layer, which wasn't the check's zero, they were 0.20 V off. The measured values were interpolated or scaled from other doses, and the other elements and quantities are unchecked at this one. No measured shift was compared for Th.", "limits": "There is no silicon channel, gate metal or fixed charge, and the layer was put at the interface by hand. The potentials have no explicit long-range electrostatics. PET-MAD's energies favour large dipoles more than r²SCAN's do, so it probably exaggerates differences between layers. The slab's free faces can set its gap. The melt's height is fixed by an assumed volume for each oxide, which the added thickness mostly repeats.", "note": "This is one small glass. Its step scatters from glass to glass by 0.6 to 1.2 V, depending on the layer, so only the mean of many is a prediction. A state's shares are as the DFT code divides it among the atoms, and another division would give other shares.", "zero_of_the_shifts": "The blank only adds HfO₂ to HfO₂, which should shift nothing, yet its vacuum step lies 0.41 ± 0.05 V from that of the stack with no layer, for an unknown cause. So the zero of these shifts is unsure by about that much, and those from the blank were mostly more negative than the measured ones.", "threshold_shift_of_all_cells_V": {"mean": -0.515, "standard_error": 0.069, "cells": 127, "mean_from_the_stack_with_no_layer": -0.105}, "r2SCAN": {"vacuum_step_hafnia_less_silica_eV": -1.907, "slab_gap_eV": 3.808, "highest_filled_state_shares": {"O": 0.88, "Si": 0.0, "Hf": 0.02, "Th": 0.1}, "lowest_empty_state_shares": {"O": 0.4, "Si": 0.0, "Hf": 0.6, "Th": 0.0}, "threshold_shift_V": -0.371, "largest_force_left_eV_per_angstrom": 0.116, "dopants": {"Th": {"effective_coordination_number": 5.64, "oxygen_bond_angstrom": 2.349, "share_of_its_oxygens_on_Si": 0.44, "share_of_its_oxygens_on_Hf": 0.44}}, "Si_O_Si_bridges": 38, "oxygens_on_one_Si": 20, "O_O_bonds": 0}, "structure_from_the_learned_potentials": {"cell_angstrom": [10.5, 10.5, 32.0], "elements": "O O O Si O O Si O O Si Si Si O O Si Si O Si O Si O Si Si Si O O Si O Si O O O Si Si O O Si O O Si O O Si O O O O O O O O O O Si O Si Si O O Si O O O O O O O O Si O O O O Hf Hf O O O O O O O O Hf Hf O O Hf O O O Hf O O O O Hf Hf O O O O Hf O Hf O O O Hf O Hf Hf O O O O O Hf Hf Hf O O O Hf Hf O O Hf O Hf O O O Hf O Hf O O O O Hf O Hf O O O O Th O O Th O O O O O Th Th Th Th O O Th O Th O O O O O O O Th Th O O O Th Th O", "tags": "011011110011110001000010000011011101011110111101000011001110011110001010212112212221211212111111112222111222212212111221122122111222221121122211111111111111111111111111111111111111", "positions_angstrom": [[9.99, 1.163, 5.623], [6.844, 1.23, 11.069], [0.932, 2.345, 15.762], [6.334, 0.602, 7.413], [10.342, 8.35, 9.563], [0.409, 9.395, 11.891], [6.906, 2.732, 11.629], [3.054, 8.082, 10.782], [8.33, 4.993, 8.116], [7.31, 4.896, 9.38], [10.35, 2.337, 9.595], [4.578, 8.17, 10.249], [2.316, 5.059, 17.457], [10.127, 3.857, 10.03], [10.016, 8.405, 8.004], [2.273, 7.023, 7.233], [2.165, 5.665, 6.335], [9.749, 8.633, 11.035], [5.89, 4.426, 8.699], [10.462, 2.546, 6.412], [2.137, 4.033, 8.404], [7.879, 7.685, 6.19], [3.938, 3.975, 11.844], [8.198, 4.75, 6.499], [9.816, 9.944, 7.503], [5.176, 10.099, 6.861], [4.969, 8.501, 7.083], [7.59, 0.715, 6.394], [0.594, 10.019, 13.383], [7.557, 6.305, 10.14], [8.616, 7.689, 7.627], [5.394, 3.26, 11.956], [3.564, 5.176, 16.408], [0.28, 1.416, 16.949], [2.608, 6.528, 8.758], [7.566, 3.73, 10.505], [9.007, 10.452, 6.178], [5.119, 4.761, 16.699], [3.662, 4.444, 10.343], [7.842, 0.387, 10.11], [1.567, 0.861, 13.149], [3.49, 7.952, 6.638], [6.777, 6.709, 11.551], [8.418, 9.556, 10.825], [9.103, 1.353, 9.889], [9.674, 10.451, 14.002], [8.546, 9.016, 5.426], [4.034, 5.199, 12.9], [6.987, 0.029, 8.778], [0.841, 7.789, 7.282], [8.214, 6.169, 5.656], [1.482, 3.083, 6.051], [5.26, 6.812, 10.919], [5.635, 9.063, 12.641], [6.249, 7.796, 6.345], [5.566, 3.624, 7.3], [2.386, 5.147, 9.6], [9.535, 7.231, 11.774], [1.073, 1.821, 10.603], [2.477, 4.132, 6.819], [10.492, 2.224, 7.995], [7.656, 2.786, 13.058], [9.146, 1.269, 16.703], [2.88, 2.829, 12.386], [7.26, 5.483, 12.485], [5.664, 2.043, 7.613], [4.088, 3.887, 6.672], [4.992, 8.235, 8.672], [1.362, 2.182, 12.165], [6.736, 4.058, 6.252], [1.485, 5.577, 10.903], [9.41, 3.754, 6.069], [3.565, 0.411, 24.56], [8.676, 0.355, 22.283], [2.152, 5.668, 25.045], [6.396, 4.15, 19.559], [9.958, 5.084, 18.22], [8.773, 2.169, 26.525], [8.775, 9.165, 26.526], [2.713, 7.516, 20.531], [1.037, 0.418, 24.76], [6.288, 3.919, 24.76], [0.715, 9.169, 26.572], [10.005, 2.436, 20.069], [10.069, 0.417, 26.152], [0.186, 7.053, 20.869], [7.204, 0.888, 20.839], [2.153, 9.168, 25.045], [10.452, 6.835, 16.037], [8.774, 5.669, 26.527], [2.652, 5.637, 22.903], [6.918, 3.139, 21.386], [10.114, 1.78, 22.163], [5.919, 9.21, 18.483], [5.677, 4.623, 22.013], [1.773, 8.592, 22.825], [3.466, 7.485, 22.447], [5.128, 5.559, 20.118], [8.816, 7.412, 24.568], [3.523, 9.166, 26.518], [8.817, 0.413, 24.569], [0.715, 2.169, 26.573], [9.43, 6.944, 17.712], [9.724, 9.167, 22.05], [10.487, 7.504, 22.826], [6.289, 0.42, 24.76], [3.564, 3.915, 24.562], [1.036, 3.918, 24.757], [4.817, 7.418, 26.147], [4.677, 6.906, 18.664], [7.405, 9.169, 25.053], [2.151, 2.169, 25.045], [7.107, 9.621, 22.866], [5.963, 2.168, 26.573], [2.926, 9.471, 18.719], [3.447, 1.844, 17.145], [8.349, 2.511, 19.016], [4.816, 0.417, 26.145], [10.069, 3.917, 26.151], [4.543, 0.465, 17.994], [4.884, 2.19, 22.098], [1.038, 7.417, 24.759], [6.29, 7.419, 24.762], [3.659, 3.757, 22.424], [4.817, 3.918, 26.146], [5.963, 5.668, 26.574], [7.519, 6.341, 17.594], [4.421, 8.662, 19.888], [0.814, 5.704, 13.655], [7.403, 2.169, 25.052], [3.522, 2.166, 26.516], [3.524, 5.669, 26.517], [0.716, 5.667, 26.572], [10.069, 7.417, 26.151], [0.792, 3.875, 20.837], [0.058, 3.696, 22.738], [3.566, 7.414, 24.56], [8.443, 4.145, 15.589], [9.21, 8.678, 18.762], [8.814, 3.916, 24.569], [7.404, 5.669, 25.054], [5.963, 9.17, 26.573], [5.563, 0.31, 22.067], [0.271, 3.157, 12.821], [6.911, 8.04, 12.446], [2.035, 2.695, 22.915], [1.53, 8.951, 14.204], [2.088, 8.574, 16.528], [3.473, 4.564, 20.488], [4.368, 8.3, 13.335], [2.6, 7.124, 12.691], [6.148, 10.292, 13.542], [4.136, 9.724, 16.36], [7.393, 1.994, 23.005], [4.255, 9.322, 22.009], [10.265, 5.598, 23.099], [5.82, 7.751, 16.573], [7.414, 3.915, 17.575], [6.224, 4.531, 14.249], [0.686, 9.105, 20.003], [5.195, 7.168, 21.274], [3.528, 6.766, 15.912], [0.401, 4.656, 15.544], [5.236, 9.426, 11.076], [9.859, 5.038, 11.854], [8.779, 3.769, 21.407], [5.441, 2.405, 14.877], [9.725, 0.414, 20.078], [7.398, 9.583, 16.228], [6.406, 6.54, 14.929], [0.987, 7.542, 18.337], [0.909, 10.408, 16.92], [3.332, 1.94, 15.057], [7.716, 0.722, 14.746], [4.797, 0.254, 20.061], [0.562, 2.139, 18.382], [6.267, 1.472, 17.589], [1.52, 5.578, 19.564], [7.895, 0.099, 18.455], [2.979, 4.186, 15.216]]}, "structure_after_r2SCAN": {"cell_angstrom": [10.5, 10.5, 32.0], "elements": "O O O Si O O Si O O Si Si Si O O Si Si O Si O Si O Si Si Si O O Si O Si O O O Si Si O O Si O O Si O O Si O O O O O O O O O O Si O Si Si O O Si O O O O O O O O Si O O O O Hf Hf O O O O O O O O Hf Hf O O Hf O O O Hf O O O O Hf Hf O O O O Hf O Hf O O O Hf O Hf Hf O O O O O Hf Hf Hf O O O Hf Hf O O Hf O Hf O O O Hf O Hf O O O O Hf O Hf O O O O Th O O Th O O O O O Th Th Th Th O O Th O Th O O O O O O O Th Th O O O Th Th O", "tags": "011011110011110001000010000011011101011110111101000011001110011110001010212112212221211212111111112222111222212212111221122122111222221121122211111111111111111111111111111111111111", "positions_angstrom": [[9.99, 1.163, 5.623], [6.775, 1.272, 11.039], [0.568, 2.586, 15.792], [6.334, 0.602, 7.413], [10.328, 8.384, 9.565], [0.336, 9.533, 11.852], [6.838, 2.757, 11.627], [3.04, 8.012, 10.815], [8.33, 4.993, 8.116], [7.31, 4.896, 9.38], [10.319, 2.383, 9.584], [4.548, 8.151, 10.245], [1.931, 5.467, 17.401], [10.088, 3.913, 9.964], [10.016, 8.405, 8.004], [2.273, 7.023, 7.233], [2.165, 5.665, 6.335], [9.704, 8.713, 11.015], [5.89, 4.426, 8.699], [10.462, 2.546, 6.412], [2.137, 4.033, 8.404], [7.879, 7.685, 6.19], [3.873, 4.026, 11.845], [8.198, 4.75, 6.499], [9.816, 9.944, 7.503], [5.176, 10.099, 6.861], [4.969, 8.501, 7.083], [7.59, 0.715, 6.394], [0.44, 10.145, 13.352], [7.595, 6.318, 10.119], [8.616, 7.689, 7.627], [5.337, 3.324, 11.949], [3.19, 5.485, 16.353], [-0.11, 1.666, 16.961], [2.608, 6.528, 8.758], [7.543, 3.764, 10.544], [9.007, 10.452, 6.178], [4.72, 5.116, 16.759], [3.642, 4.478, 10.338], [7.808, 0.44, 10.103], [1.443, 0.967, 13.177], [3.49, 7.952, 6.638], [6.815, 6.79, 11.514], [8.366, 9.608, 10.812], [9.06, 1.418, 9.896], [9.518, 10.57, 13.962], [8.546, 9.016, 5.426], [3.954, 5.248, 12.905], [6.987, 0.029, 8.778], [0.841, 7.789, 7.282], [8.214, 6.169, 5.656], [1.482, 3.083, 6.051], [5.301, 6.82, 10.887], [5.551, 9.109, 12.616], [6.249, 7.796, 6.345], [5.566, 3.624, 7.3], [2.359, 5.159, 9.597], [9.464, 7.338, 11.775], [1.046, 1.862, 10.583], [2.477, 4.132, 6.819], [10.492, 2.224, 7.995], [7.542, 2.797, 13.081], [8.759, 1.481, 16.702], [2.806, 2.897, 12.386], [7.3, 5.575, 12.474], [5.664, 2.043, 7.613], [4.088, 3.887, 6.672], [4.992, 8.235, 8.672], [1.291, 2.255, 12.141], [6.736, 4.058, 6.252], [1.454, 5.586, 10.9], [9.41, 3.754, 6.069], [3.104, 0.699, 24.528], [8.228, 0.644, 22.262], [1.692, 5.956, 25.012], [5.947, 4.393, 19.538], [9.709, 5.434, 18.204], [8.312, 2.457, 26.492], [8.314, 9.453, 26.493], [2.294, 7.833, 20.495], [0.576, 0.706, 24.727], [5.828, 4.208, 24.728], [0.255, 9.457, 26.539], [9.547, 2.726, 20.04], [9.608, 0.706, 26.12], [-0.228, 7.359, 20.846], [6.772, 1.186, 20.827], [1.693, 9.456, 25.013], [10.042, 7.13, 16.004], [8.313, 5.958, 26.495], [2.18, 5.934, 22.873], [6.46, 3.419, 21.358], [9.641, 2.084, 22.164], [5.432, 9.509, 18.375], [5.23, 4.908, 21.999], [1.335, 8.886, 22.809], [3.028, 7.785, 22.404], [4.718, 5.838, 20.094], [8.356, 7.7, 24.535], [3.062, 9.454, 26.486], [8.356, 0.702, 24.536], [0.254, 2.457, 26.54], [9.042, 7.228, 17.682], [9.284, 9.46, 22.053], [10.041, 7.789, 22.793], [5.828, 0.708, 24.727], [3.103, 4.203, 24.529], [0.575, 4.206, 24.724], [4.356, 7.706, 26.114], [4.276, 7.189, 18.653], [6.944, 9.457, 25.02], [1.691, 2.457, 25.012], [6.663, 9.899, 22.85], [5.502, 2.456, 26.541], [2.56, 9.774, 18.673], [3.113, 2.347, 17.299], [7.923, 2.792, 18.96], [4.355, 0.705, 26.113], [9.608, 4.206, 26.118], [4.045, 0.809, 18.027], [4.407, 2.475, 22.075], [0.578, 7.705, 24.726], [5.829, 7.708, 24.729], [3.201, 4.051, 22.38], [4.356, 4.206, 26.113], [5.503, 5.956, 26.541], [7.135, 6.584, 17.59], [4.022, 8.937, 19.849], [0.614, 5.839, 13.66], [6.943, 2.457, 25.019], [3.061, 2.454, 26.483], [3.063, 5.957, 26.484], [0.256, 5.955, 26.539], [9.608, 7.705, 26.118], [0.326, 4.178, 20.807], [-0.4, 4.005, 22.693], [3.105, 7.702, 24.528], [8.108, 4.337, 15.634], [8.77, 8.949, 18.773], [8.353, 4.204, 24.536], [6.943, 5.957, 25.021], [5.502, 9.458, 26.54], [5.12, 0.606, 22.05], [0.176, 3.229, 12.735], [6.856, 8.114, 12.432], [1.585, 2.99, 22.887], [1.316, 9.061, 14.21], [1.714, 8.858, 16.503], [3.049, 4.859, 20.45], [4.294, 8.371, 13.341], [2.488, 7.176, 12.767], [6.031, 10.374, 13.488], [3.518, 10.409, 16.216], [6.915, 2.267, 22.989], [3.826, 9.606, 22.006], [9.784, 5.893, 23.102], [5.566, 7.888, 16.533], [6.796, 4.01, 17.487], [6.143, 4.676, 14.16], [0.23, 9.412, 19.982], [4.762, 7.444, 21.262], [3.187, 7.054, 15.78], [0.077, 4.925, 15.622], [5.163, 9.444, 11.051], [9.813, 5.12, 11.788], [8.309, 4.057, 21.388], [5.248, 2.703, 15.002], [9.278, 0.698, 20.076], [7.094, 9.736, 16.26], [6.174, 6.689, 14.919], [0.574, 7.884, 18.317], [0.494, 10.649, 16.97], [3.069, 2.165, 15.168], [7.548, 0.848, 14.7], [4.41, 0.527, 20.07], [0.145, 2.398, 18.394], [5.845, 1.736, 17.631], [1.109, 5.889, 19.533], [7.431, 0.324, 18.452], [2.608, 4.443, 15.231]]}, "run_times": ["melt and quench of 2 cells with the learned potential PET-MAD, 64 runs (180 atoms): 2,198 to 5,347 s each on 4 vCPUs (AMD EPYC, Intel Xeon).", "r²SCAN relaxation, 127 runs (180 atoms): 214 to 1,680 s each on 16 vCPUs (AMD EPYC, Intel Xeon).", "HSE06 single point, 4 runs (180 atoms): 546 to 1,137 s each on 16 vCPUs (AMD EPYC, Intel Xeon)."]}